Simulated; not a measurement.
{"material": "amorphous SiO₂/largely crystalline HfO₂ with an oxide layer of 50% Ra and 50% Th", "family": "dipole layers between amorphous silica and largely crystalline hafnia", "design": {"dopant": "Ra", "codopant": "Th", "share": 50}, "added_cations_1e14_per_cm2": {"Ra": 3.63, "Th": 3.63}, "method": "Learned potentials made this structure. NEP89 quenched the two films, and PET-MAD relaxed them, and then, with every mass set to 25 u, melted the middle of the stack at 5000 K, held it at 3200 K for 4.5 ps, cooled it to 1400 K in 9 ps and then to 100 K, and relaxed it. r²SCAN at 500 eV (PAW, Γ point, dipole correction) then relaxed it for up to 12 steps, towards 0.12 eV/Å. Atoms tagged 0 stayed where the potentials put them, and those tagged 2 moved as one body. The undoped stacks' and crystalline oxides' values were calculated beforehand in the DFT code, with the same PAW files. A threshold shift is the vacuum step of a blank, which is the same stack with a layer of HfO₂, less this stack's.", "check_against_measurements": "This method missed its check: for six elements, differences between mean shifts were 0.32 V off, where 0.25 was allowed and predicting no change gives 0.44. That supports a large change's direction, and not its size. The other quantities are unchecked. No measured shift was compared for Ra. No measured shift was compared for Th.", "limits": "There is no silicon channel, gate metal or fixed charge, and the layer was put at the interface by hand. The potentials have no explicit long-range electrostatics. PET-MAD's energies favour large dipoles more than r²SCAN's do, so it probably exaggerates differences between layers. The slab's free faces can set its gap. The melt's height is fixed by an assumed volume for each oxide, which the added thickness mostly repeats.", "note": "This is one small glass. Its step scatters from glass to glass by 0.6 to 1.2 V, depending on the layer, so only the mean of many is a prediction. A state's shares are as the DFT code divides it among the atoms, and another division would give other shares.", "zero_of_the_shifts": "The blank only adds HfO₂ to HfO₂, which should shift nothing, yet its vacuum step lies 0.26 ± 0.05 V from that of the stack with no layer, for an unknown cause. So the zero of these shifts is unsure by about that much, and those from the blank were mostly more negative than the measured ones.", "threshold_shift_of_all_cells_V": {"mean": -0.759, "standard_error": 0.076, "cells": 128, "mean_from_the_stack_with_no_layer": -0.494}, "r2SCAN": {"vacuum_step_hafnia_less_silica_eV": -1.266, "slab_gap_eV": 4.434, "highest_filled_state_shares": {"O": 0.94, "Si": 0.01, "Hf": 0.01, "Ra": 0.02, "Th": 0.02}, "lowest_empty_state_shares": {"O": 0.39, "Si": 0.0, "Hf": 0.56, "Ra": 0.0, "Th": 0.05}, "threshold_shift_V": -0.556, "largest_force_left_eV_per_angstrom": 0.084, "dopants": {"Ra": {"effective_coordination_number": 6.93, "oxygen_bond_angstrom": 2.886, "share_of_its_oxygens_on_Si": 0.5, "share_of_its_oxygens_on_Hf": 0.58}, "Th": {"effective_coordination_number": 5.94, "oxygen_bond_angstrom": 2.336, "share_of_its_oxygens_on_Si": 0.44, "share_of_its_oxygens_on_Hf": 0.64}}, "Si_O_Si_bridges": 41, "oxygens_on_one_Si": 14, "O_O_bonds": 0}, "structure_from_the_learned_potentials": {"cell_angstrom": [10.5, 10.5, 30.0], "elements": "O O Si O O O O O O Si Si Si Si O O Si O Si O O O Si Si O O Si O O Si O O O O Si O Si Si O O Si O O O O O O O O Si O O O Si O O O O Si Si Si Si O Si Si O O O O O Si O O Hf O O Hf O Hf Hf O O O Hf Hf O O Hf O Hf O Hf O O O Hf O Hf O O O O O Hf O O O O O O O O O O O O O O O O Hf O O Hf Hf O O O Hf O O Hf Hf O O O Hf O O Hf Hf O Hf Hf Hf O O O O Ra O Ra O Th O Th Ra O O Ra O Th Th O O", "tags": "11001001010010001110111011101010100111100110100101100101011000010011101021212121212121112222221211111221222211121111211111121122221122221221212211111111111111111111", "positions_angstrom": [[9.946, 2.101, 17.645], [4.258, 8.664, 9.842], [0.344, 5.976, 6.198], [9.718, 9.804, 5.386], [3.275, 9.431, 12.011], [4.152, 6.838, 7.885], [7.251, 0.693, 5.271], [8.725, 3.014, 12.126], [0.529, 8.757, 7.505], [8.94, 6.6, 12.787], [0.458, 9.596, 8.877], [3.5, 6.407, 6.458], [3.782, 7.19, 19.114], [6.832, 5.11, 6.748], [0.654, 3.058, 7.929], [5.507, 4.121, 6.616], [6.85, 0.031, 9.756], [8.765, 7.269, 9.88], [8.206, 5.917, 9.073], [6.113, 8.684, 7.89], [0.187, 2.183, 10.485], [4.092, 3.464, 9.371], [8.166, 3.752, 13.48], [4.323, 5.068, 6.001], [4.136, 9.198, 14.59], [2.88, 8.604, 10.714], [3.572, 4.906, 12.457], [5.189, 3.599, 8.124], [1.099, 2.1, 9.121], [5.562, 2.706, 5.744], [3.933, 3.353, 14.99], [8.28, 10.356, 7.474], [2.681, 2.522, 9.272], [6.818, 10.139, 8.157], [4.544, 0.043, 5.354], [3.132, 9.954, 13.523], [3.742, 5.896, 11.207], [6.449, 9.286, 12.11], [9.653, 8.618, 9.487], [5.759, 1.071, 5.908], [3.595, 9.379, 7.505], [5.122, 6.798, 11.531], [4.865, 2.789, 10.585], [9.48, 6.137, 7.127], [8.544, 3.039, 14.894], [8.721, 3.647, 7.478], [3.735, 7.748, 5.496], [1.631, 9.296, 9.961], [0.486, 8.895, 5.871], [0.095, 1.358, 12.979], [9.431, 6.648, 11.239], [1.92, 6.02, 6.675], [4.563, 8.34, 8.309], [8.684, 0.427, 11.58], [1.916, 9.595, 5.426], [3.717, 4.997, 9.841], [0.292, 7.362, 5.301], [6.446, 7.726, 11.614], [7.002, 0.184, 11.372], [8.717, 0.44, 6.002], [3.476, 9.358, 5.876], [0.119, 4.393, 5.719], [10.071, 3.192, 6.713], [9.684, 1.787, 11.722], [9.642, 1.796, 6.001], [0.574, 0.648, 8.501], [2.587, 7.042, 11.039], [3.44, 1.053, 13.564], [6.284, 1.271, 12.302], [8.234, 5.179, 7.615], [7.288, 7.826, 10.264], [5.866, 0.78, 7.504], [6.754, 5.74, 23.203], [3.684, 7.847, 20.654], [5.005, 6.853, 22.912], [8.879, 7.454, 17.814], [6.753, 4.367, 24.675], [8.77, 0.432, 16.952], [1.507, 3.076, 24.303], [5.091, 0.366, 18.911], [3.256, 4.367, 24.674], [2.965, 5.693, 16.328], [8.506, 8.326, 24.299], [5.012, 4.63, 20.551], [1.508, 9.581, 22.716], [1.858, 2.434, 20.236], [8.577, 4.748, 20.533], [9.823, 8.368, 19.729], [3.254, 5.74, 23.2], [3.255, 9.617, 24.675], [10.255, 0.493, 23.199], [10.255, 4.369, 24.676], [3.255, 1.926, 24.729], [6.755, 7.176, 24.728], [1.337, 4.369, 20.596], [1.507, 4.331, 22.719], [4.043, 4.025, 16.786], [0.007, 0.068, 15.959], [5.951, 4.344, 16.724], [8.581, 0.688, 19.289], [6.577, 4.02, 13.433], [8.503, 4.331, 22.72], [8.506, 3.076, 24.302], [10.336, 0.171, 21.064], [10.255, 1.928, 24.727], [3.254, 7.176, 24.725], [5.005, 1.604, 22.912], [10.255, 7.179, 24.727], [6.688, 0.413, 21.018], [9.703, 7.69, 13.657], [0.139, 7.565, 16.973], [8.504, 9.581, 22.715], [9.971, 3.241, 20.446], [10.352, 5.697, 21.109], [8.059, 10.434, 15.109], [3.175, 5.204, 21.102], [8.505, 6.855, 22.911], [4.874, 2.758, 19.929], [6.738, 5.509, 21.085], [6.676, 1.648, 19.299], [3.34, 0.053, 20.949], [8.954, 5.642, 18.787], [3.328, 1.426, 19.331], [6.755, 0.49, 23.202], [4.502, 5.734, 18.909], [1.608, 4.602, 18.673], [10.254, 9.619, 24.668], [1.506, 8.326, 24.299], [5.005, 9.578, 22.718], [1.507, 1.608, 22.912], [8.437, 9.566, 20.575], [0.033, 1.584, 19.492], [5.006, 4.329, 22.717], [6.756, 1.926, 24.728], [6.756, 9.617, 24.674], [5.006, 8.324, 24.301], [3.347, 2.268, 17.507], [8.505, 1.607, 22.911], [3.255, 0.49, 23.203], [1.216, 5.852, 17.246], [1.505, 6.856, 22.91], [5.146, 9.364, 20.38], [10.254, 5.741, 23.203], [5.006, 3.075, 24.301], [10.426, 4.693, 16.354], [7.407, 3.514, 19.385], [1.616, 9.632, 14.02], [1.586, 0.172, 18.911], [2.234, 9.27, 16.614], [7.315, 6.974, 12.796], [1.101, 2.713, 15.052], [8.048, 9.222, 17.633], [8.256, 4.096, 16.989], [9.027, 5.153, 13.476], [9.856, 9.861, 13.899], [5.693, 0.799, 15.238], [4.619, 8.395, 18.45], [7.163, 1.716, 17.317], [5.692, 6.757, 15.104], [7.871, 6.382, 16.484], [4.692, 2.923, 12.734], [1.462, 8.938, 20.494], [6.882, 8.393, 20.331], [2.192, 7.311, 18.694]]}, "structure_after_r2SCAN": {"cell_angstrom": [10.5, 10.5, 30.0], "elements": "O O Si O O O O O O Si Si Si Si O O Si O Si O O O Si Si O O Si O O Si O O O O Si O Si Si O O Si O O O O O O O O Si O O O Si O O O O Si Si Si Si O Si Si O O O O O Si O O Hf O O Hf O Hf Hf O O O Hf Hf O O Hf O Hf O Hf O O O Hf O Hf O O O O O Hf O O O O O O O O O O O O O O O O Hf O O Hf Hf O O O Hf O O Hf Hf O O O Hf O O Hf Hf O Hf Hf Hf O O O O Ra O Ra O Th O Th Ra O O Ra O Th Th O O", "tags": "11001001010010001110111011101010100111100110100101100101011000010011101021212121212121112222221211111221222211121111211111121122221122221221212211111111111111111111", "positions_angstrom": [[10.485, 1.716, 17.66], [4.283, 8.64, 9.838], [0.344, 5.976, 6.198], [9.718, 9.804, 5.386], [3.343, 9.517, 11.954], [4.152, 6.838, 7.885], [7.251, 0.693, 5.271], [8.877, 2.946, 12.12], [0.529, 8.757, 7.505], [9.126, 6.549, 12.723], [0.458, 9.596, 8.877], [3.5, 6.407, 6.458], [4.282, 6.802, 19.179], [6.832, 5.11, 6.748], [0.654, 3.058, 7.929], [5.507, 4.121, 6.616], [6.896, 0.043, 9.747], [8.814, 7.248, 9.854], [8.202, 5.908, 9.062], [6.113, 8.684, 7.89], [0.318, 2.158, 10.515], [4.138, 3.458, 9.406], [8.356, 3.708, 13.463], [4.323, 5.068, 6.001], [4.436, 9.065, 14.468], [2.923, 8.6, 10.728], [3.842, 4.934, 12.565], [5.189, 3.599, 8.124], [1.144, 2.101, 9.109], [5.562, 2.706, 5.744], [4.309, 3.256, 15.097], [8.28, 10.356, 7.474], [2.715, 2.559, 9.218], [6.818, 10.139, 8.157], [4.544, 0.043, 5.354], [3.408, 9.895, 13.52], [3.898, 5.912, 11.294], [6.59, 9.313, 12.1], [9.67, 8.619, 9.475], [5.759, 1.071, 5.908], [3.595, 9.379, 7.505], [5.264, 6.84, 11.588], [4.881, 2.709, 10.588], [9.48, 6.137, 7.127], [8.708, 2.955, 14.858], [8.721, 3.647, 7.478], [3.735, 7.748, 5.496], [1.65, 9.239, 9.945], [0.486, 8.895, 5.871], [0.238, 1.262, 12.999], [9.537, 6.572, 11.149], [1.92, 6.02, 6.675], [4.563, 8.34, 8.309], [8.833, 0.381, 11.505], [1.916, 9.595, 5.426], [3.831, 4.996, 9.933], [0.292, 7.362, 5.301], [6.594, 7.752, 11.652], [7.154, 0.186, 11.355], [8.717, 0.44, 6.002], [3.476, 9.358, 5.876], [0.119, 4.393, 5.719], [10.071, 3.192, 6.713], [9.833, 1.71, 11.748], [9.642, 1.796, 6.001], [0.574, 0.648, 8.501], [2.711, 7.04, 11.147], [3.726, 0.992, 13.632], [6.496, 1.296, 12.303], [8.234, 5.179, 7.615], [7.362, 7.828, 10.26], [5.866, 0.78, 7.504], [7.376, 5.316, 23.207], [4.253, 7.432, 20.723], [5.627, 6.429, 22.916], [9.321, 7.079, 17.888], [7.375, 3.943, 24.679], [9.209, 0.097, 17.096], [2.129, 2.652, 24.307], [5.668, -0.009, 18.953], [3.878, 3.943, 24.678], [3.322, 5.464, 16.39], [9.128, 7.902, 24.303], [5.692, 4.245, 20.527], [2.13, 9.158, 22.72], [2.433, 2.02, 20.256], [9.193, 4.398, 20.565], [10.388, 7.921, 19.854], [3.876, 5.316, 23.205], [3.877, 9.193, 24.679], [10.877, 0.069, 23.203], [10.877, 3.946, 24.68], [3.877, 1.502, 24.734], [7.377, 6.752, 24.732], [2.003, 3.962, 20.578], [2.129, 3.907, 22.723], [4.389, 3.747, 16.976], [0.357, -0.376, 16.073], [6.304, 3.956, 16.853], [9.126, 0.459, 19.401], [6.77, 4.027, 13.42], [9.125, 3.907, 22.724], [9.128, 2.652, 24.307], [10.918, -0.22, 21.067], [10.877, 1.504, 24.731], [3.876, 6.752, 24.73], [5.627, 1.181, 22.917], [10.877, 6.755, 24.731], [7.252, 0.026, 21.057], [10.009, 7.592, 13.532], [0.562, 7.169, 17.045], [9.126, 9.157, 22.719], [10.566, 2.9, 20.393], [11.008, 5.292, 21.116], [8.401, 10.206, 15.293], [3.82, 4.771, 21.117], [9.127, 6.432, 22.916], [5.343, 2.391, 19.912], [7.367, 5.201, 21.129], [7.179, 1.322, 19.388], [3.919, -0.343, 20.972], [9.545, 5.265, 18.802], [3.876, 0.995, 19.3], [7.377, 0.066, 23.206], [5.05, 5.374, 18.942], [2.39, 4.129, 18.624], [10.876, 9.195, 24.673], [2.128, 7.902, 24.303], [5.627, 9.154, 22.722], [2.129, 1.184, 22.916], [8.987, 9.195, 20.507], [0.6, 1.216, 19.493], [5.628, 3.905, 22.721], [7.378, 1.502, 24.733], [7.378, 9.193, 24.678], [5.628, 7.9, 24.305], [3.873, 1.826, 17.465], [9.127, 1.183, 22.915], [3.877, 0.067, 23.207], [1.617, 5.456, 17.351], [2.127, 6.432, 22.914], [5.694, 8.968, 20.41], [10.876, 5.318, 23.207], [5.628, 2.651, 24.305], [10.862, 4.299, 16.432], [7.796, 3.232, 19.583], [1.909, 9.619, 14.084], [2.145, -0.232, 18.9], [2.662, 8.798, 16.554], [7.528, 7.014, 12.789], [1.543, 2.231, 15.237], [8.628, 8.93, 18.038], [8.615, 3.823, 16.985], [9.192, 5.113, 13.433], [10.153, 9.731, 13.964], [5.996, 0.692, 15.383], [5.044, 8.044, 18.489], [7.656, 1.458, 17.434], [5.818, 6.215, 14.888], [8.237, 6.068, 16.598], [4.884, 2.861, 12.765], [2.006, 8.549, 20.49], [7.421, 8.006, 20.405], [2.673, 6.866, 18.826]]}, "run_times": ["melt and quench of 2 cells with the learned potential PET-MAD, 64 runs (164 atoms): 2,146 to 8,077 s each on 4 vCPUs (AMD EPYC, Intel Xeon).", "r²SCAN relaxation, 128 runs (164 atoms): 296 to 2,464 s each on 16 vCPUs (AMD EPYC, Intel Xeon).", "HSE06 single point, 4 runs (164 atoms): 992 to 1,272 s each on 16 vCPUs (Intel Xeon)."]}